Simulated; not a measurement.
{"formula": "CaCrO4", "space_group": "Cmcm", "property": "elastic stiffness", "method": {"name": "r²SCAN, from the stresses under strains of about 1% with the atoms relaxed, at 0 K", "program": "dft", "known_error": "In our tests of r²SCAN on semiconductors and insulators without moments, the bulk modulus was typically 6% from the measured one (167 crystals), and the shear modulus 4%, mostly too high (57)."}, "notes": ["The constants are the independent ones, in Voigt's notation, with x along a and y in the plane of a and b.", "The first three moduli are a polycrystal's, as Hill's means of Reuss's and Voigt's bounds, and they give the sound speeds and the Debye temperature. The hydrostatic bulk modulus is a single crystal's, in the limit of zero pressure. The minimum conductivity is Cahill's estimate of what vibrations alone would carry in the same solid fully disordered, at high temperature, and isn't the crystal's.", "An elastically stable crystal can still have unstable vibrations.", "The remaining notes are on the crystal's structure and ground state.", "In a chromate or an alkali metal's vanadate, the gap in r²SCAN can be too wide, as four were by 15 to 23% in our tests."], "caution": "Some of these results are doubtful; see the notes after them.", "values": {"bulk_modulus_GPa": 62.7, "shear_modulus_GPa": 27.4, "young_modulus_GPa": 71.8, "poisson_ratio": 0.31, "elastically_stable": true, "elastic_constants_GPa": {"C11": 118, "C12": 29.6, "C13": 17.4, "C22": 129, "C23": 36.8, "C33": 154, "C44": 35.7, "C55": 8.3, "C66": 19.6}, "density_g_per_cm3": 3.17, "hydrostatic_bulk_modulus_GPa": 62.3, "bulk_modulus_bounds_GPa": [62.3, 63.2], "shear_modulus_bounds_GPa": [21.0, 33.9], "universal_anisotropy_index": 3.1, "bulk_over_shear_modulus": 2.29, "young_moduli_along_x_y_z_GPa": [111, 115, 143], "linear_compressibilities_along_x_y_z_per_TPa": [6.55, 4.93, 4.58], "longitudinal_sound_speed_km_per_s": 5.6, "transverse_sound_speed_km_per_s": 2.94, "mean_sound_speed_km_per_s": 3.29, "debye_temperature_K": 410, "minimum_lattice_thermal_conductivity_W_per_m_K": 1.1}, "measured": ["Measured on CaCrO4 (I41/amd): bulk modulus 103.7 GPa.", "Measured on CaCrO4 (chromatite, I41/amd): density 3.142 g/cm³ (X-ray density from cell).", "Measured on CaCrO4 (I41/amd): density 3.12 g/cm³."], "structure": {"cell": {"a": 7.213, "b": 6.289, "c": 7.215}, "sites": [["Ca", "4c", 0, 0.128, 0.25], ["Cr", "4c", 0, 0.6358, 0.25], ["O", "8f", 0, 0.2074, 0.5682], ["O", "8g", 0.1821, 0.4807, 0.25]], "relaxed_in": "r²SCAN", "starting_structure": "a calculated one from the Open Quantum Materials Database"}, "ground_state": {"method": "r²SCAN", "program": "dft", "energy_above_hull_meV_per_atom": 22, "magnetic_order": "none"}, "notes_on_the_results": {"notes": ["The crystal is so anisotropic that its polycrystal's shear modulus, and what follows from that, is only a rough guide.", "The remaining notes are on the crystal's structure and ground state.", "The crystal lies 22 meV per atom above another structure of this formula, a measured one (COD 1010939) in space group I4_1/amd."]}, "run_times": {"this_property": ["r²SCAN relaxation in a fixed cell for the elastic constants, 6 runs (12 atoms, 108 k-points): from 8 s to 21 s (both of those: 5 steps) on 16 vCPUs (Intel Xeon), summing to 78 s.", "r²SCAN relaxation in a fixed cell for the elastic constants (12 atoms, 108 k-points, 1 step): 16 s on 4 vCPUs (Intel Xeon).", "Together these used 22 vCPU-minutes."]}}